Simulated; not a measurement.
{"film": "amorphous In–Ga–Zn oxide (In:Ga:Zn = 3:2:1)", "defect": "an oxygen vacancy", "method": "Plane-wave PAW DFT in VASP 6.6.1, with the potentials In_d, Ga_d_GW, Zn, O and H, at 450 eV, in a periodic amorphous cell of about 72 metal atoms, made self-consistent at the one k-point (¼, ¼, ¼). Each run begins with a rough one in PBEsol, which in a charged cell gives a BRMIX warning, as it starts from neutral atoms. Every run is a single point at a structure that r²SCAN relaxed in our DFT code, in a cell that a learned potential had quenched. A defect's structure is a minimum from a search about one site. It needn't be the lowest there, nor its charge the stable one. The cell has one defect for about 100 O, and a uniform background cancels any charge. Its O are matched to the perfect film's by the least movement, which also names any vacant site, and a distance from the defect is from the nearest of that site and its H. r²SCAN and LAK are meta-GGAs, and HSE06 is a screened hybrid. A shift is a core electron's binding energy, as XPS sees it, less its element's mean in the perfect cell. An initial-state shift has no hole, and is that of the depth of r²SCAN's 1s level, for the metals too. A shift with the hole comes from the cost in total energy of taking an electron from one atom's O 1s, In 3d, Ga 2p or Zn 2p shell and out of the cell, while the valence electrons relax, without spin, and the atoms and the other core electrons are held. That cost less the 1s level's depth is set against its mean over eight O, or two atoms of that metal, drawn at random from the perfect cell, and the difference is added to the initial-state shift. A defect's cell is aligned with the perfect one on the levels of the half of the atoms that lie furthest from the defect. The atoms described are any hydroxyl's O, the nearest metal to any H on metal and, where electrons are trapped, the nearby metal or pair of metals whose spheres gain most s electrons in r²SCAN. Beside an H, those must also match the metals that hold the electrons in our DFT code. If that leaves no O or no metal, the most changed one is added, which is that within 4 Å whose 1s level the defect moves most, up or down. In, Ga and Zn count as bonded to O within 2.65, 2.35 and 2.5 Å, and to H within 2.45, 2.2 and 2.25, and H to O within 1.3.", "film's_making": "The film is modelled by 8 cubic, periodic and stoichiometric cells of 174 atoms, with no surface and no hydrogen of their own. A learned potential cooled each from a melt, at 10 K/ps from 1,900 to 700 K, at no pressure. r²SCAN relaxed the cells to zero pressure, though a cube keeps a shear stress of about 1 GPa, and aged them: it put a vacancy (neutral, and +2) or a proton at each O, or a hydride beside each metal atom, relaxed, undid that and relaxed again, and kept any form that was over 0.04 eV lower with no O–O or metal–metal bond. A wider search can still find lower ones. A sputtered or ALD film isn't made so, and its structure may differ.", "known_errors": "An initial-state shift can have the wrong sign beside a defect: in our first 450 or so defects, r²SCAN's hole added 0.4 to 1.0 eV at a hydroxyl, and took 0.3 to 1.0 eV from a metal with trapped electrons, 0.2 ± 0.1 from a hydride's metal and 0.1 ± 0.2 from an O beside a vacancy. Beside a charged defect that was alone, with no free carriers, the shifts would be roughly 0.2 eV higher for each positive charge and lower for each negative one, which can be 100% of them, and that isn't added. The few drawn atoms leave the zero of the shifts with a hole unsure by about 0.04 eV, or 8% of a shift of 0.5 eV. In five defects' cells, a cutoff of 600 eV or four k-points moved r²SCAN's shifts by at most 0.01 eV, or 2% of their mean size. Between gases, such shifts were within about 5% of those of PySCF with all electrons, though each metal had only two or three gases. No larger cell was tried, and no second code has repeated a film.", "lab_check": "Against hydroxyls' measured O 1s shifts in eight crystalline hydroxides and oxyhydroxides, r²SCAN's were 14% (0.16 eV) off on average, mostly too small, which passes our bar of 25%. LAK's and HSE06's were 12% off. In amorphous InGaZnO₄, ZnGa₂O₄ and ZnAl₂O₄, seven separations of O 1s from a metal's line, less the same in that metal's own oxide, were 92% (0.23 eV) off in r²SCAN, which misses that bar, though the sources themselves scatter by 0.1 to 0.3 eV. The shifts of metal–metal bonds in GaSe and InSe had the right sign and were 33% too small, but are too few for a test. No shift at a vacancy or a hydride was checked.", "series": "XPS shifts: oxygen vacancies in amorphous In–Ga–Zn oxide (In:Ga:Zn = 3:2:1)", "cell": {"name": "cell 8, site 107", "atoms_with_no_defect": "In36 Ga24 Zn12 O102", "side_Å": 13.08, "film's_density_g/cm³": 6.15}, "charge": "+2", "metals_about_the_vacant_site_in_the_perfect_film": "InGaZn2", "atoms_within_4_Å_of_the_defect_or_described_below,_by_their_numbers_in_this_cell,_xyz_in_Å": "the vacant site: 0.00 0.00 0.00; In 17: -0.95 1.76 -0.91; Zn 65: 1.34 0.97 1.59; O 116: -0.10 2.31 0.92; O 89: 0.05 0.73 -2.43; Ga 54: 0.58 -1.10 -2.22; O 91: 0.55 -2.36 -0.81; Zn 62: -1.08 -1.36 1.94; O 140: 0.30 -0.27 2.70; O 153: 2.87 -0.01 0.91; O 115: -1.46 -1.49 -2.38; O 106: -2.61 -0.04 1.83; O 107: -2.86 1.14 -0.97; O 87: 2.53 -0.63 -2.11; O 112: -2.10 -2.72 1.04; In 35: -1.53 -3.12 -0.97; Ga 57: 3.53 -0.95 -0.55; Ga 55: -3.79 0.36 0.48; Ga 39: -1.11 2.96 2.36", "about_this_form": ["The film doesn't go back once this defect is undone, so its changes include a lasting rearrangement."], "atoms": [{"line": "O 1s of atom 116", "is": "the most changed O within 4 Å", "neighbours_(and_how_many_O_each_metal_has)": "Ga at 1.88 Å (4 O), Zn at 2.07 Å (4 O), In at 2.10 Å (4 O), Zn at 2.49 Å (5 O)", "from_the_defect_Å": 2.48, "in_the_perfect_film": "Ga at 1.83 Å (4 O), Zn at 2.12 Å (5 O), In at 2.19 Å (5 O), Zn at 2.21 Å (5 O)", "moved_from_there_Å": 0.29, "initial-state_shift_in_r²SCAN_eV": 1.26, "of_which_the_change_from_the_perfect_film_eV": 0.71, "shift_with_the_hole_eV": {"r²SCAN": 1.08, "LAK": 1.09, "HSE06": 1.14}}, {"line": "Zn 2p of atom 62", "is": "the most changed metal within 4 Å", "neighbours": "O at 1.92, 1.92, 2.03 and 2.23 Å; nearest metal In at 3.08 Å", "from_the_defect_Å": 2.61, "in_the_perfect_film": "O at 1.97, 1.98, 1.98 and 2.04 Å; nearest metal Zn at 2.96 Å", "moved_from_there_Å": 0.62, "initial-state_shift_in_r²SCAN_eV": 0.74, "of_which_the_change_from_the_perfect_film_eV": 0.61, "shift_with_the_hole_eV": {"r²SCAN": 0.6, "LAK": 0.61, "HSE06": 0.63}}], "other_atoms_within_4_Å": {"columns": "the atom (and its neighbours), its distance from the defect in Å, its initial-state shift in r²SCAN, and the change in that from the perfect film, in eV", "rows": ["In 17 (4 O, was 5 O) 2.20 0.86 0.59", "Zn 65 (4 O, was 5 O) 2.29 0.49 0.58", "O 89 (InGa2, was In2Ga2) 2.54 0.88 0.64", "Ga 54 (5 O) 2.54 0.70 0.23", "O 91 (InGa2) 2.56 0.55 0.49", "O 140 (GaZn3) 2.73 0.49 0.50", "O 153 (Ga2Zn) 3.01 0.38 0.29", "O 115 (In3Ga) 3.17 0.62 0.11", "O 106 (InGaZn) 3.19 -0.19 0.01", "O 107 (In2Ga) 3.23 0.50 0.17", "O 87 (In2Ga2) 3.35 1.03 -0.32", "O 112 (In3Zn) 3.59 0.06 0.03", "In 35 (5 O) 3.61 -0.06 0.05", "Ga 57 (4 O) 3.70 0.37 -0.08", "Ga 55 (4 O) 3.84 -0.14 0.05", "Ga 39 (4 O) 3.95 0.48 0.27"]}, "initial-state_shifts_in_r²SCAN_of_the_cell's_101_O": {"mean_change_from_the_perfect_film_of_the_10_within_4_Å_eV": 0.26, "greatest_eV": {"here": 1.26, "at_the_same_sites_in_the_perfect_film": 1.36}, "number_over_+0.8_eV": {"here": 5, "at_the_same_sites_in_the_perfect_film": 2}}, "rough_addition_to_the_shifts_beside_the_defect_if_it_were_alone,_with_no_background_or_free_carriers,_as_a_point_charge_in_the_film's_calculated_static_permittivity_eV": 0.37, "mean_seconds_for_one_hole_on_16_vCPUs,_with_the_last_two_starting_from_r²SCAN's_orbitals": {"the start in PBEsol": 250, "r²SCAN": 372, "LAK": 470, "HSE06": 2682}, "run_times": ["r²SCAN ground state, with core levels and field gradients, in VASP, 2 runs (173 to 174 atoms): 631 to 703 s each on 16 vCPUs (Intel Xeon).", "single points with a core hole in r²SCAN, then LAK, then HSE06, in VASP, 2 runs (173 atoms): 3,488 to 4,066 s each on 16 vCPUs (AMD EPYC, Intel Xeon).", "LAK ground state, with core levels and field gradients, in VASP (173 atoms): 867 s on 16 vCPUs (AMD EPYC).", "HSE06 ground state, with core levels and field gradients, in VASP (173 atoms): 3,492 s on 16 vCPUs (AMD EPYC)."]}